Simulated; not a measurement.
{"fragment": "CN", "formula": "CN", "covered_by": "CHC*, 4 in the cell, or 3.7 a nm²", "face": "Ir(211)", "about": "Part of a network of reactions for the thermal atomic layer deposition of Ir on itself. The slab was cut from the crystal at rev-vdW-DF2's lattice (a = 3.859 Å), and is 8.5 Å thick, with its lowest 50% of atoms held. It has (111) terraces three atoms wide, between (100) steps. In rev-vdW-DF2's tests of this slab with Cl, CO and an adatom, a finer k-mesh than the energies' moved an energy of adsorption by up to 0.008 eV (0.4%), a wider cell (where the site was the same) by 0.009 eV (0.5%), and more held layers by 0.02 eV (1.2%), where the percentages are of those energies' mean size.", "method": "Plane-wave PAW DFT in our DFT code. rev-vdW-DF2 made the structures and vibrations, from starts that learned potentials proposed, and r²SCAN+rVV10, optB88-vdW and RPBE are single points on those structures. optB88-vdW is close kin to rev-vdW-DF2, so their agreement shows little. RPBE has no dispersion, so it binds large fragments too weakly, to the slab and to each other. A star marks what is adsorbed. Energies are electronic, with no zero-point energy unless they say so. PET-MAD ran with D3 dispersion. The slab is Ir72, with its lowest 36 atoms held, in a cell of 1.09 nm² by 25 Å, with a dipole correction. Its k-mesh is 2×2 shifted for structures and 3×3 shifted for energies, which are extrapolated from a Gaussian smearing of 0.2 eV. Each energy had a search for lower electronic states. rev-vdW-DF2's also tested for a magnet, and the other methods have spin only where it found one. In a bond or a structure the slab's atoms are marked (s) and the layer's (l), and z is from the slab's highest atom under the layer alone. Atoms count as bonded within 1.22 times the sum of their covalent radii plus 0.1 Å, and hollows of different stacking aren't told apart. Wavenumbers are with the slab held still, so by the reduced mass the stretch of a bond to one of its atoms is too low, by up to about half where that atom is much the lighter. The layer is held still too, so the stretch of a heavy atom's bond to one of its light atoms can be several times too low. The layer's copies are spectators, and whatever the equation names is added to them. Every structure has that same count, which stay whole on the slab but are arranged anew, and its energy is taken against the layer alone, as its own search arranged it, which needn't be the lowest way. What is added can squeeze the spectators into the rest of a small cell, which can cost more than on a wide face at this coverage. Only a metal atom that is added, bare or in a complex, may bond to spectators, and not if one of its ligands is their like. Any other bond to one counts as another species, and so as another step. Whether such a layer would form, or last at a process's temperature, isn't tested here.", "the_layer_alone_in_rev-vdW-DF2": {"copies_by_their_bonds": {"C to 2 Ir; C to 3 Ir": 4}}, "known_errors": ["Against 9 binding energies of H, O and small molecules on Ru, Rh and Ir, derived from measurements, the mean absolute error was 0.33 eV (29% of the mean size) in rev-vdW-DF2, 0.49 (43%) in r²SCAN+rVV10, 0.33 (29%) in optB88-vdW and 0.29 (25%) in RPBE. In rev-vdW-DF2, all of them were too strong. RPBE's error is mostly that of NH₃ and two alkanes, which it binds too weakly or not at all. In rev-vdW-DF2, 7 differences between them of over 0.2 eV (0.61 on average) were 25% off, and 100% had the right sign. So rev-vdW-DF2 missed our pass mark (0.2 eV and 25%, with differences under 50% off and 85% right in sign). Trends between faces are barely tested. No measured case had a halogen, a precursor or a large ligand, or was on Mo or a compound.", "That check is of clean faces. Among spectators only two values were checked, water's binding among O on Ru and CO's barrier to burning among O on Rh (with 0.44 of a layer, against the measured 0.5), and the mean absolute error was 0.18 eV (20% of the mean size) in rev-vdW-DF2, 0.33 (37%) in r²SCAN+rVV10, 0.18 (21%) in optB88-vdW and 0.27 (30%) in RPBE. These are too few for a pass.", "A lower arrangement may exist. A fragment that is no step's reactant has seldom had such a start.", "Of 161 random states and tops on covered faces, a search twice as long from another seed found one lower by over 0.1 eV for 29 (18%), by 1.12 eV at most, and only a higher one for 25. It found one for 1 of the 2 that had none.", "In 14 random cases with no spin in the narrower cells, VASP's r²SCAN+rVV10 gave the saddles' heights over their two ends within 0.008 eV of this program's on average (1.0% of their mean size), and 0.04 eV at worst."], "search": "The learned potential PET-MAD relaxed 68 starts, and then 32 changes to the lowest. Some were set aside, as a spectator broke up (4 starts). Another learned potential relaxed the lowest again. DFT relaxed 5 of the proposed structures.", "reaction": "CH4(g) + NH3(g) → CN* + 3.5 H2(g)", "its_energy_eV": {"covered": {"rev-vdW-DF2": 2.07, "r²SCAN+rVV10": 2.22, "optB88-vdW": 2.0, "RPBE": 2.54, "range": "0.54 eV, 24% of their mean size (0.22 eV without RPBE)", "signs": "agree"}, "clean": {"rev-vdW-DF2": 1.57, "r²SCAN+rVV10": 1.7, "optB88-vdW": 1.66, "RPBE": 2.32}}, "rise_from_the_clean_face_eV": {"rev-vdW-DF2": 0.5, "r²SCAN+rVV10": 0.52, "optB88-vdW": 0.34, "RPBE": 0.22, "range": "0.30 eV, 76% of their mean size (0.18 eV without RPBE)", "signs": "agree"}, "in_rev-vdW-DF2": {"bonded": "C to 2 Ir; N to 1 Ir", "bonded_on_the_clean_face": "C to 3 Ir; N to 2 Ir", "bonds_to_the_slab_Å": {"C1–Ir(s)": [1.96, 2.28], "N2–Ir(s)": [2.4]}, "own_bonds_Å": {"C1–N2": 1.2}, "bader_charge_e": -0.53, "bader_charges_e": {"C1": 0.61, "N2": -1.14}, "work_function_eV": {"the_layer_alone": 4.77, "with_it": 5.22}, "wavenumbers_cm-1": "104 182 335 356 455 1900", "to_the_nearest_spectators_Å": ["N2–C(l) 3.00", "C1–C(l) 3.05", "N2–C(l) 4.77"], "structure_Å": "C1 0.00 0.00 1.51; N2 0.62 -0.74 2.22; Ir(s) -0.80 0.92 -0.02; Ir(s) 1.41 -0.89 -0.04; C(l) 3.28 -0.57 0.84; C(l) -0.89 2.84 0.85; C(l) -0.28 -4.84 -0.04"}, "run_times": ["a search for a fragment's layers with the learned potential PET-MAD (108 atoms): 3,135 s on 16 vCPUs (AMD EPYC).", "anneals by molecular dynamics, and relaxations with a learned potential, and not DFT (84 atoms): 83 s on one shared H100.", "relaxations with a learned potential, and not DFT, 2 runs (84 to 86 atoms): 1 to 2 s each on one shared H100.", "rev-vdW-DF2 relaxation of a slab in our DFT code, 10 runs (84 to 86 atoms): 97 to 320 s each on 16 vCPUs (AMD EPYC, Intel Xeon).", "rev-vdW-DF2 single point on a slab in our DFT code, with a search for lower electronic states, 4 runs (84 to 86 atoms): 45 to 735 s each on 16 vCPUs (AMD EPYC, Intel Xeon).", "a search for a fragment's poses with the learned potential PET-MAD (74 atoms): 147 s on 16 vCPUs (AMD EPYC).", "a search for a fragment's poses among spectators with the learned potential PET-MAD (86 atoms): 333 s on 16 vCPUs (AMD EPYC).", "r²SCAN+rVV10 single point on a slab in our DFT code, with a search for lower electronic states, 2 runs (84 to 86 atoms): 212 to 376 s each on 16 vCPUs (AMD EPYC, Intel Xeon).", "optB88-vdW single point on a slab in our DFT code, with a search for lower electronic states, 2 runs (84 to 86 atoms): 104 to 180 s each on 16 vCPUs (AMD EPYC, Intel Xeon).", "RPBE single point on a slab in our DFT code, with a search for lower electronic states, 2 runs (84 to 86 atoms): 50 to 79 s each on 16 vCPUs (AMD EPYC, Intel Xeon).", "rev-vdW-DF2 force constants of an adsorbate by finite differences in our DFT code (86 atoms): 295 s on 16 vCPUs (Intel Xeon)."]}